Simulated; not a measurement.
{"formula": "Ba3In4O9", "space_group": "R32", "property": "refractive index and optical absorption", "method": {"name": "r²SCAN by independent particles, moved to HSE06's gap, without excitons, local fields, phonons or spin–orbit coupling", "program": "dft", "known_error": "In our tests on 54 crystals with direct gaps over 1.2 eV, it missed the refractive index measured below the gap by 3% on average, while Abbe numbers were about a quarter too high, and absorption near the edge was often only half the measured."}, "notes": ["The onsets share the error of HSE06's gap. In our tests on 31 oxides and halides of Zn, Cd, Ga, In, Ge, Sn or Sb, HSE06's gap was nearly always narrower than the measured one, by 0.55 eV on average.", "The remaining notes are on the crystal's structure and ground state.", "The gap of an oxide of Zn, Cd, In or tetravalent Sn in r²SCAN is often half the real one."], "values": {"refractive_index_at_long_wavelengths": 2.01, "electronic_permittivity": 4.04, "refractive_index_at_589_nm": 2.07, "refractive_index_at_589_nm_by_polarisation": {"across c": 2.05, "along c": 2.1}, "birefringence_at_long_wavelengths": 0.052, "birefringence_at_589_nm": 0.055, "abbe_number": 23, "onset_of_direct_absorption_at_1_per_μm_eV": 3.5, "onset_above_band_gap_eV": 0.42, "onset_of_direct_absorption_at_10_per_μm_eV": 4.25, "direct_absorption_at_589_nm_per_μm": 0, "efficiency_of_an_ideal_solar_cell_0.5_μm_thick_by_direct_absorption_percent": 1.3}, "structure": {"cell": {"a": 5.911, "c": 24.474}, "sites": [["Ba", "3a", 0, 0, 0], ["Ba", "6c", 0, 0, 0.4196], ["In", "6c", 0, 0, 0.1593], ["In", "6c", 0, 0, 0.2822], ["O", "9d", 0.4592, 0, 0], ["O", "18f", 0.0131, 0.5404, 0.4434]], "relaxed_in": "r²SCAN", "starting_structure": "a calculated one, made by putting other elements into a structure from the Materials Project or the Crystallography Open Database and relaxing it with the learned potential PET-OMat"}, "ground_state": {"method": "r²SCAN", "program": "dft", "energy_above_hull_meV_per_atom": 18, "magnetic_order": "none"}, "notes_on_the_results": {"notes": ["Every transition is moved up by 0.79 eV, which makes the least direct gap 3.08 eV, as in HSE06. That is also its band gap.", "The transition across r²SCAN's least direct gap, at Γ, is forbidden or nearly so: its Kane energy 2|p|²/m is under 0.01 eV. The first transition at that point whose mean Kane energy is 1 eV or more lies 0.43 eV higher.", "Direct absorption that is under 1 per μm, but can still matter in a thick piece, begins at the least direct gap of 3.08 eV.", "Some polarisation reaches 1 per μm at 3.48 eV, and at 3.79 eV all of them do, a spread of 0.31 eV. By axis, it is first reached at 3.48 eV across c and 3.79 eV along c.", "Up to 10 eV, the mean ε₂, smoothed, has peaks of 4.9 at 7.4 eV and 4.0 at 9.4 eV.", "Sunlight (AM1.5G) offers 1.4 mA/cm² above the band gap of 3.08 eV, of which a film 500 nm thick on a mirror, with no reflection at its front, absorbs 0.5. With only the radiative loss of a perfect absorber with that gap, a film's efficiency would be 1.3%."]}, "run_times": {"this_property": ["HSE06 single point with band energies (16 atoms, 49 k-points, bands at 2 k-points): 56 s on 16 vCPUs (AMD EPYC).", "r²SCAN single point with independent-particle optics, 2 runs (16 atoms, 108 k-points): 21 s (1 k-point for the optics, 39 empty bands) and 8.7 min (67 empty bands) on 4 vCPUs (AMD EPYC).", "Together these used 51 vCPU-minutes."]}}